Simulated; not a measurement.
{"formula": "Li3MnNp3Se8", "space_group": "R-3m", "property": "orbital make-up of the electronic states", "method": {"name": "r²SCAN, with Löwdin's projections of the states", "program": "our DFT code", "known_error": "In our tests on 61 crystals, our DFT code and VASP agreed within 0.05 eV on a centre and 1 point on a share nine times in ten, but another choice of orbitals often changes a share by 10 to 60% of itself, and typically moves a centre by 0.1 eV, or by 0.3 for an early metal's d and 0.7 for a metal's p."}, "notes": ["Our DFT code projects the states on free atoms' orbitals, made orthogonal by Löwdin's method, and our own script averages over energy, so counts and shares are approximate.", "A shell's centre is the mean energy of the middle 80% of its filled states, over all its element's atoms, and its marks are the means around their 10% and 90% points. Its count includes its share of the bonds, so a formally empty shell has one too.", "Energies are from the Fermi level, and states are counted down to −12 eV, or −17 for Np 6d and Se 4p. A shell may have gaps between its marks, so its centre is a mean and needn't be a level. Weight in a distant band can pull a mark far out, and the centre too.", "In reality the 5f states of Np are much changed by spin–orbit coupling and by correlation, which are left out, so their figures are only a rough guide.", "Densities of states are of both spins, and are converged to about 5%, except beside narrow peaks and in dips. Those at the Fermi level are averaged over about 0.1 eV, so beside a steep edge they take in its tail.", "The rest of the states lies in shells that aren't named, such as most elements' outer s, or in no orbital, as between the atoms. Most metals' empty p shells aren't projected on, so their neighbours' counts and shares take in part of that weight.", "The d shell of Np is wide enough to take in part of the neighbours' states, so its weight in the filled states and at the Fermi level can be too high.", "These states are calculated without spin–orbit coupling, which would split Se 4p.", "The remaining notes are on the crystal's structure and ground state.", "A partly filled 5f shell has several states in r²SCAN, and a calculation can end in one that is up to 0.1 eV per atom above the lowest, with another gap and another ranking of the magnetic orders.", "The ground state's moments on neptunium are the spins alone, without the orbital moments that spin–orbit coupling brings. The real moments on neptunium, and their order, may be quite different, or they may vanish.", "Without a U, r²SCAN can turn an insulating sulfide or selenide with moments into a metal, as r²SCAN did GaV₄S₈ in our tests, though most such metals had no gap in HSE06 either.", "r²SCAN can give a metal moments that are too large, or that the real one lacks, and can choose the wrong order."], "values": {"filled_shells": {"Mn 3d": {"electrons_per_atom": 5.3, "centre_eV": -3.35, "lower_mark_eV": -4.2, "upper_mark_eV": -1.6}, "Np 6d": {"electrons_per_atom": 2.1, "centre_eV": null, "lower_mark_eV": null, "upper_mark_eV": -1.6}, "Np 5f": {"electrons_per_atom": 4.1, "centre_eV": -0.89, "lower_mark_eV": -2.1, "upper_mark_eV": -0.3}, "Se 4p": {"electrons_per_atom": 4.7, "centre_eV": -2.68, "lower_mark_eV": -4.1, "upper_mark_eV": -1.4}}, "states_at_the_fermi_level_per_eV_per_atom": 0.42, "mean_states_per_eV_per_atom_in_ranges_from_the_fermi_level": {"−1.5 to 0 eV": 0.67, "−0.3 to 0 eV": 0.48, "0 to 0.3 eV": 0.35, "0 to 1.5 eV": 0.4}, "shares_at_the_fermi_level_percent": {"Np 5f": 43, "Se 4p": 43, "Mn 3d": 8, "Np 6d": 5, "the rest": 2}, "states_at_the_fermi_level_per_eV_per_atom_of_its_element": {"Mn 3d": 0.49, "Np 6d": 0.1, "Np 5f": 0.91, "Se 4p": 0.34}}, "structure": {"cell": {"a": 8.157, "c": 19.245}, "sites": [["Li", "9d", 0.5, 0, 0.5], ["Mn", "3a", 0, 0, 0], ["Np", "9e", 0.5, 0, 0], ["Se", "6c", 0, 0, 0.247], ["Se", "18h", 0.1558, 0.8442, 0.0799]], "relaxed_in": "r²SCAN", "starting_structure": "a calculated one from the Alexandria database"}, "ground_state": {"method": "r²SCAN", "program": "our DFT code", "energy_above_hull_meV_per_atom": 37, "magnetic_order": "ferromagnetic"}, "notes_on_the_results": {"notes": ["Part of Np 6d lies far down, among the s bands, which pull its lower mark down to −12.7 eV, and can pull its centre too, which comes out at −4.21 eV, so neither is given as a value.", "Within 1.5 eV of the Fermi level the density of states, per eV and atom and averaged over about 0.1 eV, is highest (1.85) at +1.30 eV. It stays above half of that from +1.18 to +1.43 eV. Unaveraged, it is under 0.002, as in a gap or a very light band, from about +0.52 to +1.12 eV.", "The remaining notes are on the crystal's structure and ground state.", "The ground state's Fermi level lies about 0.5 eV below a gap of about 0.6 eV, with 2 holes between them for every 15 atoms. r²SCAN puts the filled 5f levels of neptunium too high and the empty ones too low, which can close a gap, and then makes its magnetic order unreliable."]}, "run_times": {"this_property": ["Our DFT code, r²SCAN single point with density of states (15 atoms, 6×6×6 k-mesh, 10×10×10 k-mesh for the density of states, spin-polarised): 67 s on 16 vCPUs (AMD EPYC)."]}}